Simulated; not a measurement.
{"formula": "RbAgNpBr6", "space_group": "P-31c", "property": "magnetic ground state among collinear orders", "method": {"name": "r²SCAN+rVV10", "program": "dft", "known_error": "On compounds of Ce, Yb and the actinides in our tests, it told rightly whether a magnet has a net moment or is an antiferromagnet in 29 of 41, and gave moments to 30 of 43 that have no magnetic order."}, "notes": ["The moments are spins alone, and a site's is that within a sphere whose radius is about 0.4 of its atom's shortest bond.", "The values with spin–orbit coupling rest on a further run, with no atom moved and the spins started along c. All the others leave it out. A small change in an actinide's spin doesn't show that the coupling matters little.", "A partly filled 5f shell has several states in r²SCAN, and a calculation can end in one that is up to 0.1 eV per atom above the lowest, with another gap and another ranking of the magnetic orders.", "The moments on neptunium are the spins alone, without the orbital moment, which opposes the spin and is usually as large or larger. The real moments on neptunium, and their order, may be quite different, or they may vanish.", "r²SCAN puts the filled 5f levels of neptunium too high and the empty ones too low, so the real gap may be much wider than r²SCAN's, as it was by 1.5 to 2 eV in our tests of three dioxides."], "caution": "Some of these results are doubtful; see the notes after them.", "structure": {"cell": {"a": 7.132, "c": 15.228}, "sites": [["Rb", "2b", 0, 0, 0], ["Ag", "2c", "1/3", "2/3", 0.25], ["Np", "2d", "2/3", "1/3", 0.25], ["Br", "12i", 0.0094, 0.3637, 0.6427]], "relaxed_in": "r²SCAN+rVV10", "starting_structure": "a calculated one from the Alexandria database"}, "values": {"magnetic_order": "ferromagnetic", "kind_of_order_is_decided_in_this_method": false, "net_moment_μB_per_formula_unit": 3.0, "magnetisation_T": 0.1, "site_moments_μB": {"Np": 2.98}, "with_spin_orbit": {"sizes_of_spin_moments_μB": {"Np": 2.83}, "net_spin_moment_μB_per_formula_unit": 2.88}, "without_it_on_the_same_k_points": {"sizes_of_spin_moments_μB": {"Np": 2.98}, "net_spin_moment_μB_per_formula_unit": 3.0}}, "ground_state": {"method": "r²SCAN+rVV10", "program": "dft", "energy_above_hull_meV_per_atom": 37}, "notes_on_the_results": {"notes": ["By their coarse meshes of k-points, the list's energies can be several meV off.", "The magnetic order is undecided, since the lowest states are too close to rank with confidence. One of them has opposed spins and no net moment, and the values are for another.", "This is the lowest state found from seven collinear starts. The list's distances and energies, per Np, are from rougher runs with fewer k-points, on the structure to which parallel spins first relaxed. With the two compared states relaxed and with the full k-points, the best other state lies within 0.1 meV per Np of it. The gap depends on the order: in r²SCAN+rVV10 and on the same k-points, another state, with opposed spins and no net moment, has a gap that is 0.09 eV wider. The list leaves out further states, from +159 up."]}}